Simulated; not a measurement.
{"formula": "Sb3AsTe6", "space_group": "P2_1/m", "property": "band gap under pressure", "method": {"name": "r²SCAN+rVV10, from cells of slightly less and more volume with the shape and atoms relaxed, at 0 K", "program": "dft", "known_error": "In our tests of r²SCAN on nine mostly stiff crystals without moments, the gap's dE/d ln V was on average 1.0 eV from the measured one and its dE/dP 7 meV per GPa, though a soft crystal's error per GPa can be many times that."}, "notes": ["Its molecules, chains or layers are only weakly bound to one another, so the modulus, and any slope per GPa, is rough.", "The slopes leave out spin–orbit coupling, which can change them.", "The remaining notes are on the crystal's structure and ground state.", "Without spin–orbit coupling, a narrow gap in r²SCAN+rVV10 of a compound of Sb, Te, Hg or Tl can be too wide as well as too narrow."], "caution": "Some of these results are doubtful; see the notes after them.", "values": {"gap_slope_with_pressure_meV_per_GPa": 33.1, "gap_slope_with_log_volume_eV": -0.74, "least_direct_gap_slope_with_log_volume_eV": 0.38, "hydrostatic_bulk_modulus_GPa": 22.4}, "structure": {"cell": {"a": 13.157, "b": 4.196, "c": 13.163, "beta": 112.34}, "sites": [["Sb", "2e", 0.0626, 0.25, 0.3101], ["Sb", "2e", 0.4157, 0.25, 0.8566], ["Sb", "2e", 0.6474, 0.25, 0.5666], ["As", "2e", 0.8007, 0.25, 0.0378], ["Te", "2e", 0.0518, 0.25, 0.9119], ["Te", "2e", 0.249, 0.25, 0.2529], ["Te", "2e", 0.399, 0.25, 0.0683], ["Te", "2e", 0.4418, 0.25, 0.6136], ["Te", "2e", 0.768, 0.25, 0.2225], ["Te", "2e", 0.8678, 0.25, 0.5258]], "relaxed_in": "r²SCAN+rVV10", "starting_structure": "a calculated one from the Alexandria database"}, "ground_state": {"method": "r²SCAN+rVV10", "program": "dft", "energy_above_hull_meV_per_atom": 42, "band_gap_eV": 0.17, "band_gap_with_spin_orbit_eV": 0.14, "magnetic_order": "none"}, "notes_on_the_results": {"notes": ["With 1% less and more volume (steps of 0.01 in ln V), and the shape and atoms relaxed, the pressure changes by +0.23 and −0.21 GPa, which is a bulk modulus of 22.4 GPa. Each 1% of volume changes a by 0.43%, b by 0.17% and c by 0.44%, and the angles too.", "The r²SCAN+rVV10 gap changes by +7 meV when squeezed and by −8 meV when stretched, so dE/d ln V is −0.74 eV and dE/dP is 33.1 meV per GPa.", "The least direct gap changes by −4 meV when squeezed and by +4 meV when stretched, so its dE/d ln V is 0.38 eV and its dE/dP is −17.0 meV per GPa.", "Its elastic constants didn't settle whether the structure is mechanically stable, and these results are for it with its symmetry kept.", "A slope of under 1 eV in the volume is within the method's error, so even its sign is unsure.", "The remaining notes are on the crystal's structure and ground state.", "The ground state's band edges weren't searched for again with spin–orbit coupling, so its gap with that may be too wide."]}, "run_times": {"this_property": ["r²SCAN+rVV10 relaxation in a fixed cell, 9 runs (20 atoms, 56 k-points): from 16 s (1 step) to 75 s (7 steps) on 16 vCPUs (AMD EPYC), summing to 5.8 min.", "r²SCAN+rVV10 single point with band energies, 3 runs (20 atoms, 40 k-points, bands at 89 k-points): 31 to 47 s each on 16 vCPUs (AMD EPYC), summing to 1.9 min.", "Together these used 2.0 vCPU-hours."]}}